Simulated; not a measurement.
{"material": "amorphous Ge₀.₈Sc₀.₂O₁.₉ on GaN", "family": "amorphous insulators on GaN and silicon carbide", "design": {"channel": "GaN", "host": "Ge", "guest": "Sc", "share": 0.2, "nitrogen": 0}, "what": "one cell of amorphous Ge₀.₈Sc₀.₂O₁.₉", "formula": "Sc8Ge32O76", "method": "Quenched from the melt with the learned potential PET-MAD, which also gave the vibrations, and relaxed with its cell in r²SCAN (our DFT code). The gap with vibrations is from one snapshot, so its difference from the gap at rest is noisy. A gap is at Γ. It passes over one filled level for every 20 anions, and up to as many empty ones that are spread over fewer than ten atoms. The optical permittivity is from r²SCAN in VASP.", "check_against_measurements": {"summary": "Barriers for holes were compared with 18 photoemission values from three groups, mostly of simple oxides on GaN. A change of insulator within one group's values was 0.63 eV off, against 1.03 eV for predicting no change, but among the metal oxides alone it was hardly better than predicting no change. Barriers for electrons failed the same check (1.6 eV off, no better than no change), and oxynitrides, the interface's own dipole and the other properties are unchecked.", "properties": {"barrier for holes": {"bar": "missed, with an error in a change of 0.63 eV, where 0.5 was allowed and predicting no change gives 1.03", "least_change_taken_as_resolved": "0.65 eV"}}, "failed": {"barrier for electrons": "an error in a change of 1.63 eV, against a bar of 0.50 and 1.60 for predicting no change"}}, "known_limit": "Against 12 measured cases on GaN and SiC, ten of this method's conduction edges were within about 0.8 eV, as often high as low. MgO's was about 3 eV too low, and that of an oxide of Al and Ti 1.5 eV too high. So a change in the barrier for electrons between insulators was no better than predicting none.", "caveats": ["By our own rule, a cell is partly crystallised if its cations' strongest Bragg peak is over half a perfect crystal's. Glassy ones have 0.15 to 0.4 of it, and some lie between.", "The hybrid's gaps of these glasses can miss those of real films by about 2 eV either way. Silica's is 9.9 eV against a measured 8.9 (Afanas'ev and Stesmans, 2000), and MgO's barriers on GaN are 2.3 eV for holes and 0.1 for electrons, against a measured 1.2 and 2.8 (Supardan and colleagues, 2019)."], "quench_ps": 15.0, "partly_crystallised": false, "density_g_cm3": 3.779, "optical_permittivity_zz": 2.929, "gap_ev": {"r2scan": 3.737, "hse06": 4.899, "dielectric_dependent_pbe0": 6.6, "dielectric_dependent_pbe0_with_vibrations": 6.354}, "cations": {"Ge": {"anions_around": 4.031, "median_bond_angstrom": 1.75}, "Sc": {"anions_around": 5.75, "median_bond_angstrom": 2.12}}, "largest_force_left_ev_angstrom": 0.021, "structure_from_learned_potential": {"lattice_angstrom": [[12.108, 0.0, 0.0], [0.0, 12.108, 0.0], [0.0, 0.0, 12.108]], "sites_fractional": [["O", 0.8417, 0.886, 0.0578], ["O", 0.2387, 0.0269, 0.8578], ["O", 0.4631, 0.7263, 0.1257], ["O", 0.237, 0.1929, 0.3602], ["O", 0.6728, 0.2194, 0.5044], ["O", 0.5595, 0.4243, 0.4474], ["O", 0.3545, 0.4038, 0.3391], ["Sc", 0.1362, 0.2094, 0.1914], ["O", 0.8753, 0.4727, 0.1454], ["O", 0.7019, 0.8752, 0.2545], ["O", 0.7697, 0.1901, 0.0616], ["O", 0.7066, 0.4007, 0.9965], ["O", 0.4598, 0.4363, 0.1293], ["O", 0.9291, 0.8397, 0.2788], ["Ge", 0.3148, 0.6424, 0.56], ["O", 0.1526, 0.8797, 0.6629], ["Ge", 0.8285, 0.633, 0.5505], ["Ge", 0.5983, 0.3845, 0.0971], ["O", 0.2346, 0.5654, 0.4684], ["O", 0.855, 0.6483, 0.4094], ["O", 0.7183, 0.6126, 0.9906], ["Sc", 0.5709, 0.5086, 0.6305], ["Sc", 0.6074, 0.0784, 0.7572], ["Ge", 0.0024, 0.4501, 0.0792], ["Ge", 0.4876, 0.8151, 0.0189], ["O", 0.743, 0.028, 0.8917], ["Ge", 0.4303, 0.0654, 0.0797], ["O", 0.3882, 0.9286, 0.0339], ["O", 0.827, 0.7647, 0.6175], ["Ge", 0.7033, 0.5049, 0.8925], ["Ge", 0.2389, 0.4279, 0.4272], ["Ge", 0.7393, 0.8963, 0.9549], ["O", 0.3597, 0.9995, 0.434], ["O", 0.767, 0.8081, 0.8435], ["O", 0.6251, 0.8527, 0.0312], ["O", 0.2633, 0.6215, 0.1822], ["Ge", 0.8023, 0.2669, 0.5492], ["O", 0.9138, 0.1874, 0.8823], ["O", 0.9908, 0.3554, 0.7333], ["O", 0.4673, 0.195, 0.4443], ["Sc", 0.504, 0.315, 0.8271], ["O", 0.0638, 0.6525, 0.2849], ["Ge", 0.8841, 0.449, 0.7041], ["O", 0.3609, 0.3708, 0.904], ["O", 0.7756, 0.3701, 0.6458], ["Ge", 0.7057, 0.9865, 0.344], ["O", 0.1532, 0.9288, 0.4297], ["O", 0.5752, 0.0705, 0.0682], ["O", 0.0675, 0.5789, 0.0638], ["Ge", 0.018, 0.2795, 0.4038], ["Ge", 0.2166, 0.2027, 0.5091], ["Ge", 0.8179, 0.8225, 0.1871], ["Ge", 0.9679, 0.7256, 0.3614], ["O", 0.593, 0.7685, 0.6899], ["O", 0.357, 0.159, 0.9904], ["O", 0.1063, 0.3952, 0.3747], ["O", 0.2674, 0.3372, 0.5375], ["Ge", 0.8419, 0.0131, 0.5746], ["O", 0.365, 0.8664, 0.7202], ["O", 0.1558, 0.0794, 0.0646], ["Ge", 0.0074, 0.2973, 0.8658], ["Ge", 0.7294, 0.8202, 0.7046], ["O", 0.9697, 0.4109, 0.9436], ["O", 0.4077, 0.0931, 0.2157], ["O", 0.5231, 0.3397, 0.6483], ["O", 0.0118, 0.1947, 0.2904], ["Ge", 0.7642, 0.5615, 0.1212], ["Ge", 0.0745, 0.8821, 0.5429], ["O", 0.0788, 0.3414, 0.1265], ["O", 0.325, 0.7771, 0.506], ["O", 0.2402, 0.6621, 0.6844], ["O", 0.9307, 0.5478, 0.6107], ["O", 0.814, 0.9838, 0.4379], ["Sc", 0.4986, 0.488, 0.3032], ["O", 0.5257, 0.2894, 0.0029], ["Ge", 0.1289, 0.6707, 0.1561], ["O", 0.0237, 0.7575, 0.4924], ["Sc", 0.3539, 0.0533, 0.7263], ["O", 0.5898, 0.4801, 0.8071], ["O", 0.8213, 0.5212, 0.8118], ["Sc", 0.2026, 0.9032, 0.9986], ["O", 0.4626, 0.7449, 0.8942], ["O", 0.8036, 0.6811, 0.1878], ["O", 0.6021, 0.2786, 0.2035], ["O", 0.8854, 0.3219, 0.4463], ["O", 0.2978, 0.2849, 0.1475], ["Ge", 0.3833, 0.334, 0.0396], ["O", 0.4389, 0.589, 0.5986], ["O", 0.8474, 0.1494, 0.619], ["Ge", 0.2144, 0.1383, 0.9453], ["O", 0.9734, 0.9673, 0.5979], ["Ge", 0.2883, 0.8781, 0.4113], ["O", 0.2725, 0.1181, 0.6075], ["O", 0.4632, 0.1597, 0.7878], ["O", 0.0723, 0.2069, 0.5183], ["O", 0.2037, 0.7979, 0.8793], ["O", 0.7244, 0.1047, 0.2665], ["Ge", 0.4828, 0.0498, 0.4823], ["Ge", 0.5502, 0.2976, 0.5134], ["Ge", 0.4928, 0.8261, 0.7778], ["Ge", 0.2343, 0.7929, 0.7417], ["O", 0.3149, 0.8326, 0.2772], ["Ge", 0.6607, 0.1563, 0.1499], ["O", 0.7344, 0.9632, 0.6644], ["O", 0.544, 0.948, 0.8312], ["O", 0.6745, 0.2203, 0.8285], ["O", 0.4464, 0.6337, 0.3295], ["O", 0.5811, 0.9762, 0.4111], ["O", 0.6994, 0.5818, 0.5738], ["Sc", 0.3758, 0.2355, 0.2907], ["Ge", 0.369, 0.7049, 0.2337], ["O", 0.1429, 0.2476, 0.8839], ["O", 0.6499, 0.497, 0.1889], ["Ge", 0.7755, 0.1708, 0.9193], ["O", 0.5035, 0.0371, 0.6221], ["O", 0.1379, 0.8037, 0.1038]]}, "structure_after_r2scan": {"lattice_angstrom": [[11.956, 0.205, 0.195], [0.205, 12.318, -0.162], [0.195, -0.162, 11.643]], "sites_fractional": [["O", 0.855, 0.8055, 0.0481], ["O", 0.2087, 0.0125, 0.87], ["O", 0.48, 0.7291, 0.1287], ["O", 0.2423, 0.1936, 0.3698], ["O", 0.6623, 0.1991, 0.5714], ["O", 0.5969, 0.39, 0.4491], ["O", 0.3638, 0.3912, 0.367], ["Sc", 0.1264, 0.2506, 0.201], ["O", 0.8642, 0.525, 0.1422], ["O", 0.7512, 0.9349, 0.2225], ["O", 0.7689, 0.1888, 0.0754], ["O", 0.6901, 0.4077, 0.0019], ["O", 0.4405, 0.4676, 0.135], ["O", 0.9273, 0.8092, 0.2872], ["Ge", 0.3463, 0.6355, 0.5205], ["O", 0.1457, 0.8219, 0.6763], ["Ge", 0.8411, 0.6223, 0.5458], ["Ge", 0.5742, 0.3972, 0.0996], ["O", 0.2321, 0.5551, 0.4878], ["O", 0.8891, 0.6107, 0.403], ["O", 0.6727, 0.6201, 0.0061], ["Sc", 0.587, 0.4947, 0.6189], ["Sc", 0.6066, 0.099, 0.7377], ["Ge", 0.9872, 0.4747, 0.0689], ["Ge", 0.5047, 0.815, 0.0172], ["O", 0.8088, 0.9978, 0.9252], ["Ge", 0.4293, 0.0664, 0.0576], ["O", 0.396, 0.9242, 0.0273], ["O", 0.8349, 0.7623, 0.5892], ["Ge", 0.6774, 0.5127, 0.901], ["Ge", 0.2367, 0.4167, 0.452], ["Ge", 0.7622, 0.8708, 0.9566], ["O", 0.3866, 0.9789, 0.3982], ["O", 0.7625, 0.7964, 0.8266], ["O", 0.6343, 0.8694, 0.0346], ["O", 0.2697, 0.6364, 0.1109], ["Ge", 0.7961, 0.2612, 0.5882], ["O", 0.9354, 0.1733, 0.9017], ["O", 0.9699, 0.3438, 0.7314], ["O", 0.4753, 0.1792, 0.4432], ["Sc", 0.4546, 0.3425, 0.8195], ["O", 0.0874, 0.6385, 0.2566], ["Ge", 0.872, 0.4524, 0.7217], ["O", 0.316, 0.4026, 0.911], ["O", 0.7541, 0.3783, 0.6706], ["Ge", 0.7261, 0.0136, 0.3456], ["O", 0.1676, 0.9313, 0.4494], ["O", 0.5741, 0.0889, 0.0468], ["O", 0.0559, 0.5908, 0.023], ["Ge", 0.008, 0.2789, 0.4259], ["Ge", 0.2131, 0.1949, 0.5217], ["Ge", 0.8164, 0.8082, 0.1944], ["Ge", 0.9907, 0.6987, 0.3537], ["O", 0.5973, 0.7951, 0.6617], ["O", 0.3472, 0.1404, 0.9603], ["O", 0.1051, 0.3862, 0.3937], ["O", 0.254, 0.3274, 0.5659], ["Ge", 0.8622, 0.0211, 0.5791], ["O", 0.367, 0.8783, 0.722], ["O", 0.1364, 0.1248, 0.086], ["Ge", 0.0044, 0.29, 0.866], ["Ge", 0.7378, 0.8258, 0.684], ["O", 0.951, 0.4036, 0.944], ["O", 0.4024, 0.0951, 0.1997], ["O", 0.492, 0.3554, 0.6424], ["O", 0.998, 0.2127, 0.2968], ["Ge", 0.7292, 0.5816, 0.1401], ["Ge", 0.087, 0.8611, 0.5495], ["O", 0.071, 0.3853, 0.138], ["O", 0.3324, 0.7755, 0.4972], ["O", 0.3315, 0.6526, 0.6743], ["O", 0.9323, 0.5416, 0.6265], ["O", 0.8407, 0.0301, 0.4323], ["Sc", 0.4969, 0.4901, 0.3432], ["O", 0.4947, 0.32, 0.9912], ["Ge", 0.1259, 0.6768, 0.1148], ["O", 0.0517, 0.7409, 0.4803], ["Sc", 0.3574, 0.0612, 0.7434], ["O", 0.5709, 0.4859, 0.8055], ["O", 0.8043, 0.5343, 0.8282], ["Sc", 0.2167, 0.8848, 0.9828], ["O", 0.4949, 0.757, 0.8793], ["O", 0.728, 0.7015, 0.2244], ["O", 0.5652, 0.2857, 0.1965], ["O", 0.8719, 0.3197, 0.4774], ["O", 0.2948, 0.298, 0.1513], ["Ge", 0.3576, 0.3777, 0.0478], ["O", 0.4744, 0.5627, 0.511], ["O", 0.8666, 0.1497, 0.644], ["Ge", 0.1949, 0.1351, 0.9516], ["O", 0.9816, 0.9483, 0.6076], ["Ge", 0.2955, 0.8727, 0.3976], ["O", 0.2705, 0.105, 0.6149], ["O", 0.4629, 0.1851, 0.7711], ["O", 0.0664, 0.1969, 0.5317], ["O", 0.2424, 0.7651, 0.8795], ["O", 0.675, 0.1345, 0.2914], ["Ge", 0.4917, 0.0335, 0.4752], ["Ge", 0.546, 0.2807, 0.5225], ["Ge", 0.5043, 0.8511, 0.7681], ["Ge", 0.2675, 0.7705, 0.7339], ["O", 0.2912, 0.8187, 0.2585], ["Ge", 0.6446, 0.1658, 0.1503], ["O", 0.7465, 0.9679, 0.6586], ["O", 0.5381, 0.9763, 0.8268], ["O", 0.7037, 0.185, 0.8341], ["O", 0.4008, 0.6245, 0.3253], ["O", 0.6161, 0.9657, 0.4288], ["O", 0.7076, 0.5818, 0.5704], ["Sc", 0.3816, 0.2313, 0.2877], ["Ge", 0.3593, 0.6952, 0.2078], ["O", 0.1455, 0.2443, 0.8694], ["O", 0.6328, 0.4953, 0.2097], ["Ge", 0.7969, 0.1402, 0.933], ["O", 0.4929, 0.0269, 0.621], ["O", 0.1141, 0.8128, 0.0852]]}, "run_times": ["r²SCAN and HSE06 on the channel's crystal in our DFT code (4 atoms): 11 s on 16 vCPUs (Intel Xeon).", "melt, quench and vibrations of the glass with PET-MAD, 6 runs (116 atoms): 2,376 to 3,223 s each on 4 vCPUs (AMD EPYC).", "r²SCAN relaxation of the glass in our DFT code, 6 runs (116 atoms): 226 to 711 s each on 16 vCPUs (AMD EPYC, Intel Xeon).", "levels of the glass in our DFT code, once with HSE06 and twice with dielectric-dependent PBE0, 6 runs (116 atoms): 438 to 780 s each on 16 vCPUs (AMD EPYC).", "melt and quench of the insulator on the channel with PET-MAD, 10 runs (293 atoms): 1,274 to 1,779 s each on 16 vCPUs (AMD EPYC).", "r²SCAN relaxation of the stack in our DFT code, 10 runs (383 atoms): 318 to 1,146 s each on 16 vCPUs (AMD EPYC)."]}